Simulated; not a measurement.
{"formula": "FePt3", "space_group": "Pmmm", "property": "relaxed structure and formation energy", "method": {"name": "r²SCAN", "program": "our DFT code", "known_error": "On magnetic metals in our tests, it missed measured formation enthalpies by 0.08 eV per atom and volumes by 2% on average. Its competing phases and elements may have used any of our builds. Put on one zero, their energies agreed within 0.13 meV per atom in nine of ten, but about one magnetic run in fifty ended in another state."}, "notes": ["A learned potential took the relaxation's first steps, and DFT finished it. No distortion of lower symmetry was looked for, except any that an order of spins or orbitals brings, so the crystal may be unstable against one.", "The values with spin–orbit coupling rest on a further run, with no atom moved and the spins started along c. All the others leave it out. In our tests on six compounds, our DFT code and VASP differed by 0.01 eV per atom on average in the coupling's effect on the formation energy.", "The hull is built from a list of measured and predicted phases of these elements, in the same method. Most of those were relaxed by a learned potential and then loosely by DFT, which in a few left the potential's cell as it was.", "In our tests the cohesive energies of 22 transition metals missed by 0.4 eV per atom on average, and a compound carries its elements' errors in proportion.", "The states at the Fermi level are averaged over about 0.1 eV.", "A label such as Pt1 counts that element's sites, in the structure's order.", "The formation energy is relative to ferromagnetic bcc Fe and fcc Pt.", "r²SCAN puts the magnetic metals Cr, Fe and Co too low in energy beside many of their compounds, so one that has been made can seem unstable, most of all where that element is among its competing phases. In our tests, the formation energies of CoSb, Co₂P, Zr₂Co, HfCo₂, FeGe, FeSi and Cr₃Si lay about 0.1 to 0.2 eV per atom above measured ones, but those of Pt's alloys with Cr or Fe (CrPt₃, FePt, FePt₃ and Fe₃Pt) lay about as far below.", "r²SCAN can give a metal moments that are too large, or that the real one lacks, and can choose the wrong order."], "structure": {"cell": {"a": 2.741, "b": 3.828, "c": 5.606}, "sites": [["Fe", "1a", 0, 0, 0], ["Pt", "1c", 0, 0, 0.5], ["Pt", "2t", 0.5, 0.5, 0.2402]], "relaxed_in": "r²SCAN", "before_relaxation": {"source": "a calculated one from the Alexandria database", "space_group": "Pmmm", "cell": {"a": 2.751, "b": 3.889, "c": 5.601}, "sites": [["Fe", "1a", 0, 0, 0], ["Pt", "1c", 0, 0, 0.5], ["Pt", "2t", 0.5, 0.5, 0.2408]]}}, "values": {"formation_energy_eV_per_atom": -0.224, "energy_above_hull_meV_per_atom": 73, "cohesive_energy_eV_per_atom": 5.65, "band_gap_eV": 0.0, "states_at_fermi_level_per_eV_per_atom": 0.73, "unenhanced_sommerfeld_coefficient_mJ_per_K2_per_mol_of_atoms": 1.72, "density_g_per_cm3": 18.1, "volume_Å3_per_atom": 14.71, "magnetic_order": "ferromagnetic", "kind_of_order_is_decided_in_this_method": true, "net_moment_μB_per_formula_unit": 4.27, "formation_energy_with_spin_orbit_eV_per_atom": -0.209, "band_gap_with_spin_orbit_eV": 0.0, "states_at_fermi_level_with_spin_orbit_per_eV_per_atom": 0.76, "dimensions_of_bonding": 3, "is_polar": false, "nearest_neighbours_Å": {"Pt–Pt": 2.69, "Fe–Pt": 2.71}, "neighbours": {"Fe": "10 Pt (8 at 2.71 and 2 at 2.80 Å) and 2 Fe at 2.74 Å [cuboctahedron]", "Pt1": "10 Pt (2 at 2.74 and 8 at 2.77 Å) and 2 Fe at 2.80 Å [cuboctahedron]", "Pt2": "8 Pt at 2.69 to 2.91 Å and 4 Fe at 2.71 Å [cuboctahedron]"}, "lowest_mixture_of_other_formulas": [{"formula": "FePt2", "space_group": "I4/mmm", "share_of_atoms": 0.5, "formation_energy_eV_per_atom": -0.308, "structure_is_from": "Alexandria"}, {"formula": "FePt5", "space_group": "Cmmm", "share_of_atoms": 0.5, "formation_energy_eV_per_atom": -0.225, "structure_is_from": "OQMD"}], "energy_above_that_mixture_meV_per_atom": 43}, "measured": ["Measured on Pt3Fe (isoferroplatinum, Pm-3m): density 18.41 g/cm³ (calculated from X-ray cell).", "Measured on Pt3Fe (isoferroplatinum, Pm-3m): density 18.42 g/cm³ (calculated from X-ray cell).", "Measured on FePt3 (Pm-3m): formation enthalpy -82.6 kJ/mol (give or take 0.024).", "Measured on FePt3 (Pm-3m): formation enthalpy -0.214 eV per atom (give or take 0.024).", "Measured on Fe0.25Pt0.75 (alloy, Fm-3m): saturation moment per atom 0.94 μB (4.2 K, magnetization).", "Measured on Pt3Fe (disordered, Fm-3m): saturation moment per atom 1 μB (disordered by plastic deformation, 24.9 at.% Fe).", "Measured on FePt3 (Pm-3m): volume 14.42 Å³/atom (diffraction)."], "notes_on_the_results": {"notes": ["The crystal lies 73 meV per atom above another structure of this formula, a measured one (COD 9013737) in space group Pm-3m. That structure has a formation energy of −0.297 eV per atom and 14.6 Å³ per atom, and is listed with 4 atoms in its primitive cell. On its own mesh of k-points, that structure's gap is zero in r²SCAN."]}, "run_times": {"relaxation_and_ground_state": ["The learned potential PET-OMat, first guess at the structure, which DFT may not use (4 atoms): 9 s on 4 vCPUs (AMD EPYC).", "Our DFT code, r²SCAN single point, 17 runs: from 9 s (4 atoms, 140 k-points, spin-polarised) to 33 s (8 atoms, 400 k-points, spin-polarised, light settings) on 4 vCPUs (Intel Xeon), summing to 6.2 min.", "Our DFT code, r²SCAN single point, 5 runs (spin-polarised): from 17 s (16 atoms, 180 k-points, light settings) to 1.9 min (16 atoms, 864 k-points) on 16 vCPUs (Intel Xeon), summing to 3.5 min.", "Our DFT code, r²SCAN relaxation, 7 runs (spin-polarised): from 15 s (4 atoms, 630 k-points, 5 steps) to 2.8 min (16 atoms, 864 k-points, 4 steps) on 16 vCPUs (Intel Xeon), summing to 5.8 min.", "Our DFT code, r²SCAN single point with band energies (4 atoms, 3,456 k-points, bands at 551 k-points, spin-polarised): 25 s on 16 vCPUs (Intel Xeon).", "Our DFT code, r²SCAN single point with density of states (4 atoms, 2,592 k-points, spin-polarised): 28 s on 16 vCPUs (Intel Xeon).", "Our DFT code, r²SCAN+SOC single point with density of states (4 atoms, 2,592 k-points): 69 s on 16 vCPUs (Intel Xeon).", "Together these used 3.5 vCPU-hours."]}}